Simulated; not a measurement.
{"formula": "ScNi", "space_group": "Pm-3m", "property": "surface energy and work function", "of": {"face": "(1 1 1)", "terminations": ["Sc, with Ni at 0.91 Å beneath it as cut", "Ni, with Sc at 0.91 Å beneath it as cut"]}, "method": {"name": "r²SCAN on a slab", "program": "dft", "known_error": "In our r²SCAN tests, work functions were 0.2 eV too low on average and up to 0.7 (37 faces of 16 crystals), and five elements' mean surface energies within 21% of measurement; compounds' are untested."}, "notes": ["The slab has no spin, so any moment that Ni would take up at the face is left out.", "The surface stress is rough: in our test on one face of a metal, it went from 0.8 to 1.9 N/m with the mesh and the thickness.", "The cut breaks 35.0 Sc–Ni (2.72 Å), 17.5 Ni–Ni (3.15 Å) and 17.5 Sc–Sc (3.15 Å) bonds per nm², for the two new faces together.", "The slab's two sides differ, so its energy and stress are their means, and any pair of numbers is in the order of the terminations.", "The slab is bare and stoichiometric. A learned potential (PET-OMat) chose its cut and starting positions, from which r²SCAN relaxed it, with its middle held. A reconstruction may have been missed, and no other thickness was tried."], "values": {"mean_surface_energy_J_per_m2": 1.69, "work_function_eV": [2.7, 3.83], "mean_tensile_surface_stress_averaged_over_directions_N_per_m": 1.8, "outer_atoms_move_out_from_slab_middle_A": [{"Sc": -0.04}, {"Ni": -0.44}]}, "structure": {"cell": {"a": 3.146}, "sites": [["Sc", "1a", 0, 0, 0], ["Ni", "1b", 0.5, 0.5, 0.5]], "relaxed_in": "r²SCAN", "starting_structure": "a measured one from the Crystallography Open Database", "slab": {"atoms": 18, "thickness_A": 16.3, "surface_cell": {"a": 4.45, "b": 4.45, "gamma": 60.0}}}, "ground_state": {"method": "r²SCAN", "program": "dft", "energy_above_hull_meV_per_atom": 0, "magnetic_order": "none"}, "notes_on_the_results": {"notes": ["Another cut of this face gives 1.66 J/m²."]}, "run_times": {"this_property": ["The learned potential PET-OMat, first guess at the structure, which DFT may not use (2 atoms): 9 s on 4 vCPUs (AMD EPYC).", "The learned potential PET-OMat, screening and relaxations of candidate slabs, 3 runs (at most 112 atoms): from 22 s (1 face) to 70 s (7 faces) on 16 vCPUs, summing to 2.0 min.", "r²SCAN relaxation in a fixed cell (14 atoms, 108 k-points, cell with vacuum, 5 steps): 35 s on 4 vCPUs (AMD EPYC 9R45).", "r²SCAN relaxation in a fixed cell, 2 runs (cell with vacuum): 14 s (10 atoms, 144 k-points, 5 steps) and 33 s (18 atoms, 81 k-points, 4 steps) on 16 vCPUs (AMD EPYC).", "r²SCAN relaxation in a fixed cell (36 atoms, 45 k-points, cell with vacuum, 5 steps): 4 s on one H100 GPU.", "r²SCAN single point, 7 runs: from 11 s (2 atoms, 6,804 k-points) to 2.2 min (36 atoms, 104 k-points, cell with vacuum) on 4 vCPUs, summing to 5.8 min.", "r²SCAN single point (18 atoms, 169 k-points, cell with vacuum): 18 s on 16 vCPUs (AMD EPYC).", "Together these used 75 vCPU-minutes and 4 s of an H100.", "These runs were for 4 cuts of its faces together."]}}